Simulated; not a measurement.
{"material": "amorphous SiO₂/largely crystalline HfO₂ with an oxide layer of 50% Ge and 50% Sr, at 3.6×10¹⁴ cations/cm²", "family": "thinner and thicker dipole layers between amorphous silica and largely crystalline hafnia", "design": {"dopant": "Sr", "codopant": "Ge", "share": 50, "cations": 4}, "added_cations_1e14_per_cm2": {"Ge": 1.81, "Sr": 1.81}, "method": "Learned potentials made this structure. NEP89 quenched the two films, and PET-MAD relaxed them, and then, with every mass set to 25 u, melted the middle of the stack at 5000 K, held it at 3200 K for 4.5 ps, cooled it to 1400 K in 9 ps and then to 100 K, and relaxed it. r²SCAN at 500 eV (PAW, Γ point, dipole correction) then relaxed it for up to 12 steps, towards 0.12 eV/Å. Atoms tagged 0 stayed where the potentials put them, and those tagged 2 moved as one body. The undoped stacks' and crystalline oxides' values were calculated beforehand in the DFT code, with the same PAW files. A threshold shift is the vacuum step of a blank, which is the same stack with a layer of HfO₂, less this stack's. The blank's layer has as many cations as this one. What HSE06 adds to the blank is taken from a blank with eight. No cell was tested for whether bonds still join the silica to the hafnia.", "check_against_measurements": "At this dose the method failed its check. With La, Al and Y, mean shifts from the blank were 0.165 V off, where predicting no shift gives 0.166, though the three came out in the measured order. From the stack with no layer, which wasn't the check's zero, they were 0.05 V off. The measured values were interpolated or scaled from other doses, and the other elements and quantities are unchecked at this one. No measured shift was compared for Ge. Measured with Sr alone, in other stacks: the most negative of five caps of unknown dose (Kirsch et al., Applied Physics Letters, 2008), whose shifts were 0.25 to 0.6 V in size (Sivasubramani et al., VLSI Symposium 2007).", "limits": "There is no silicon channel, gate metal or fixed charge, and the layer was put at the interface by hand. The potentials have no explicit long-range electrostatics. PET-MAD's energies favour large dipoles more than r²SCAN's do, so it probably exaggerates differences between layers. The slab's free faces can set its gap. The melt's height is fixed by an assumed volume for each oxide, which the added thickness mostly repeats.", "note": "This is one small glass. Its step scatters from glass to glass by 0.6 to 1.2 V, depending on the layer, so only the mean of many is a prediction. A state's shares are as the DFT code divides it among the atoms, and another division would give other shares.", "zero_of_the_shifts": "The blank only adds HfO₂ to HfO₂, which should shift nothing, yet its vacuum step lies 0.21 ± 0.05 V from that of the stack with no layer, for an unknown cause. So the zero of these shifts is unsure by about that much, and those from the blank were mostly more negative than the measured ones.", "threshold_shift_of_all_cells_V": {"mean": -0.44, "standard_error": 0.072, "cells": 128, "mean_from_the_stack_with_no_layer": -0.226}, "r2SCAN": {"vacuum_step_hafnia_less_silica_eV": -0.461, "slab_gap_eV": 4.067, "highest_filled_state_shares": {"O": 0.96, "Si": 0.0, "Hf": 0.04, "Ge": 0.0, "Sr": 0.0}, "lowest_empty_state_shares": {"O": 0.57, "Si": 0.04, "Hf": 0.18, "Ge": 0.19, "Sr": 0.03}, "threshold_shift_V": -1.414, "largest_force_left_eV_per_angstrom": 0.076, "dopants": {"Ge": {"effective_coordination_number": 4.08, "oxygen_bond_angstrom": 1.777, "share_of_its_oxygens_on_Si": 0.25, "share_of_its_oxygens_on_Hf": 0.75}, "Sr": {"effective_coordination_number": 5.14, "oxygen_bond_angstrom": 2.509, "share_of_its_oxygens_on_Si": 0.6, "share_of_its_oxygens_on_Hf": 0.8}}, "Si_O_Si_bridges": 43, "oxygens_on_one_Si": 11, "O_O_bonds": 0}, "structure_from_the_learned_potentials": {"cell_angstrom": [10.5, 10.5, 28.0], "elements": "O Si Si Si O O O Si O O O Si Si O Si O Si Si Si O Si O O Si O O O Si Si O O O O O Si O O Si O O Si O O O O Si O O Si O O O O Si O Si O O O Si Si O O Si O O O O O O O O Hf O O Hf O O O O Hf O O Hf Hf O Hf O O O Hf O Hf O O O O O Hf O Hf O O O Hf O O Hf O O Hf Hf O O Hf O O O O Hf Hf O O O O Hf O Hf O O Hf O O O Hf O O O Hf O Hf O O Hf O O O Ge O Ge O O Sr Sr", "tags": "1110001111100100011011100101100111000101100000110010101100000111001000012121221112122112221111122121211122121111212222112211112222121122222211211111111111", "positions_angstrom": [[3.252, 3.289, 12.33], [4.021, 4.495, 11.592], [6.794, 6.844, 9.194], [1.159, 3.825, 6.116], [6.919, 7.622, 6.132], [6.469, 1.469, 6.353], [9.984, 4.339, 10.106], [3.58, 5.848, 14.14], [9.315, 7.455, 13.932], [3.704, 7.359, 14.73], [2.538, 0.611, 13.14], [8.874, 3.632, 6.441], [10.361, 4.846, 8.617], [5.339, 1.294, 12.647], [3.841, 4.795, 5.92], [1.033, 4.197, 7.703], [7.846, 0.888, 7.031], [8.243, 1.134, 10.092], [3.451, 10.349, 10.329], [4.77, 3.497, 5.521], [8.359, 4.33, 10.37], [9.838, 0.754, 10.271], [0.912, 9.177, 13.926], [8.081, 8.376, 7.016], [1.217, 0.791, 8.353], [2.307, 4.982, 14.773], [1.856, 8.238, 7.534], [5.937, 10.416, 11.957], [0.585, 10.416, 9.575], [8.982, 2.022, 6.735], [10.392, 9.069, 8.985], [8.085, 5.033, 11.835], [6.368, 7.036, 10.768], [7.289, 7.81, 15.892], [2.26, 1.358, 7.25], [3.602, 4.779, 7.519], [3.718, 9.927, 8.743], [10.242, 8.495, 14.816], [2.317, 4.683, 5.328], [7.975, 2.754, 10.327], [3.7, 1.711, 12.689], [7.567, 8.204, 8.575], [1.594, 2.268, 6.101], [10.159, 4.002, 5.49], [4.715, 6.122, 5.598], [6.066, 3.047, 6.404], [5.642, 4.629, 11.895], [4.751, 9.652, 11.118], [0.318, 7.854, 8.009], [0.245, 6.421, 8.783], [1.839, 9.943, 10.51], [8.157, 9.908, 6.474], [9.204, 9.692, 15.226], [4.162, 3.597, 8.461], [7.269, 0.352, 11.114], [6.668, 5.913, 11.924], [7.372, 3.883, 5.88], [3.384, 2.216, 8.062], [7.768, 0.681, 8.616], [3.17, 9.232, 7.367], [5.41, 7.195, 6.608], [3.968, 4.212, 9.977], [7.549, 5.393, 9.419], [1.65, 0.064, 14.373], [5.585, 6.609, 8.123], [2.811, 0.039, 6.474], [3.531, 1.332, 10.947], [9.612, 7.793, 6.888], [8.996, 4.578, 7.764], [4.389, 8.449, 6.676], [5.712, 3.369, 7.976], [6.477, 9.527, 13.195], [4.214, 10.469, 22.244], [6.706, 8.788, 18.94], [5.686, 10.47, 20.859], [3.85, 8.494, 16.37], [2.921, 8.726, 22.616], [8.206, 6.968, 20.665], [5.488, 5.203, 19.277], [0.254, 0.282, 17.452], [2.439, 0.821, 17.564], [8.21, 3.469, 20.666], [2.603, 7.383, 17.506], [4.214, 3.469, 22.247], [6.798, 5.222, 21.15], [7.544, 1.177, 15.089], [0.549, 7.064, 17.902], [5.681, 6.97, 20.857], [0.115, 1.719, 22.667], [0.114, 8.72, 22.669], [8.424, 4.27, 16.93], [6.268, 1.681, 19.068], [5.31, 3.384, 18.465], [9.489, 2.717, 17.881], [1.612, 1.873, 19.052], [2.961, 10.47, 20.658], [5.362, 8.718, 22.672], [0.786, 8.726, 19.067], [9.466, 3.469, 22.247], [5.551, 9.818, 16.23], [1.548, 5.224, 21.145], [3.909, 2.248, 14.405], [6.655, 6.693, 13.325], [8.035, 0.14, 17.543], [1.551, 1.721, 21.143], [0.43, 6.972, 20.854], [9.036, 8.064, 18.07], [6.801, 1.719, 21.152], [3.792, 4.591, 17.574], [5.182, 7.35, 17.528], [7.142, 9.816, 15.001], [9.563, 9.874, 18.789], [5.686, 3.47, 20.86], [4.087, 2.027, 17.353], [1.55, 8.722, 21.142], [0.435, 10.471, 20.853], [0.112, 5.221, 22.669], [5.359, 5.221, 22.673], [0.383, 7.715, 16.053], [3.5, 3.556, 15.806], [9.464, 6.97, 22.246], [8.212, 10.463, 20.666], [2.559, 10.187, 15.729], [4.762, 4.884, 14.748], [6.534, 3.473, 16.952], [9.372, 1.228, 16.159], [2.959, 3.472, 20.662], [9.469, 10.467, 22.246], [8.172, 5.222, 22.62], [8.175, 1.722, 22.621], [5.871, 10.472, 18.163], [2.919, 5.226, 22.616], [7.618, 5.836, 17.919], [1.675, 2.887, 16.602], [6.799, 8.72, 21.15], [2.954, 6.979, 20.66], [0.433, 3.472, 20.854], [2.922, 1.722, 22.615], [4.211, 6.972, 22.245], [5.362, 1.719, 22.672], [3.864, 6.234, 18.715], [0.525, 1.172, 14.766], [8.172, 8.719, 22.623], [0.77, 3.588, 18.262], [9.209, 3.071, 15.397], [3.837, 9.949, 18.071], [3.479, 5.8, 12.458], [7.86, 6.724, 14.589], [1.664, 5.39, 19.007], [7.217, 7.479, 17.765], [10.237, 5.204, 17.392], [8.055, 5.129, 15.086], [6.532, 3.181, 14.205], [0.539, 3.544, 14.062]]}, "structure_after_r2SCAN": {"cell_angstrom": [10.5, 10.5, 28.0], "elements": "O Si Si Si O O O Si O O O Si Si O Si O Si Si Si O Si O O Si O O O Si Si O O O O O Si O O Si O O Si O O O O Si O O Si O O O O Si O Si O O O Si Si O O Si O O O O O O O O Hf O O Hf O O O O Hf O O Hf Hf O Hf O O O Hf O Hf O O O O O Hf O Hf O O O Hf O O Hf O O Hf Hf O O Hf O O O O Hf Hf O O O O Hf O Hf O O Hf O O O Hf O O O Hf O Hf O O Hf O O O Ge O Ge O O Sr Sr", "tags": "1110001111100100011011100101100111000101100000110010101100000111001000012121221112122112221111122121211122121111212222112211112222121122222211211111111111", "positions_angstrom": [[3.189, 3.234, 12.261], [3.944, 4.458, 11.538], [6.792, 6.848, 9.18], [1.159, 3.825, 6.116], [6.919, 7.622, 6.132], [6.469, 1.469, 6.353], [9.968, 4.346, 10.107], [3.436, 5.8, 13.986], [9.253, 7.385, 13.686], [3.575, 7.313, 14.528], [2.606, 0.475, 12.975], [8.874, 3.632, 6.441], [10.361, 4.846, 8.617], [5.357, 1.282, 12.525], [3.841, 4.795, 5.92], [1.033, 4.197, 7.703], [7.846, 0.888, 7.031], [8.25, 1.126, 10.086], [3.446, 10.332, 10.315], [4.77, 3.497, 5.521], [8.333, 4.333, 10.35], [9.85, 0.773, 10.268], [0.897, 9.072, 13.678], [8.081, 8.376, 7.016], [1.217, 0.791, 8.353], [2.168, 4.917, 14.591], [1.856, 8.238, 7.534], [5.945, 10.379, 11.903], [0.586, 10.415, 9.572], [8.982, 2.022, 6.735], [10.392, 9.069, 8.985], [8.003, 5.015, 11.803], [6.309, 7.019, 10.723], [7.306, 7.768, 15.729], [2.26, 1.358, 7.25], [3.602, 4.779, 7.519], [3.718, 9.927, 8.743], [10.211, 8.403, 14.564], [2.317, 4.683, 5.328], [7.979, 2.747, 10.318], [3.708, 1.656, 12.599], [7.567, 8.204, 8.575], [1.594, 2.268, 6.101], [10.159, 4.002, 5.49], [4.715, 6.122, 5.598], [6.066, 3.047, 6.404], [5.562, 4.598, 11.822], [4.736, 9.627, 11.088], [0.318, 7.854, 8.009], [0.245, 6.421, 8.783], [1.836, 9.932, 10.495], [8.157, 9.908, 6.474], [9.222, 9.629, 14.982], [4.162, 3.597, 8.461], [7.294, 0.312, 11.084], [6.575, 5.886, 11.87], [7.372, 3.883, 5.88], [3.384, 2.216, 8.062], [7.768, 0.681, 8.616], [3.17, 9.232, 7.367], [5.41, 7.195, 6.608], [3.902, 4.202, 9.937], [7.558, 5.404, 9.385], [1.635, -0.05, 14.151], [5.585, 6.609, 8.123], [2.811, 0.039, 6.474], [3.546, 1.34, 10.847], [9.612, 7.793, 6.888], [8.996, 4.578, 7.764], [4.389, 8.449, 6.676], [5.712, 3.369, 7.976], [6.464, 9.461, 13.115], [4.158, 10.374, 21.967], [6.663, 8.681, 18.691], [5.63, 10.376, 20.582], [3.823, 8.416, 16.167], [2.866, 8.632, 22.339], [8.151, 6.874, 20.388], [5.442, 5.103, 19.012], [0.216, 0.198, 17.182], [2.394, 0.705, 17.358], [8.154, 3.375, 20.389], [2.56, 7.3, 17.275], [4.158, 3.375, 21.97], [6.742, 5.128, 20.874], [7.584, 1.157, 14.834], [0.523, 6.966, 17.655], [5.626, 6.876, 20.58], [0.059, 1.624, 22.39], [0.059, 8.626, 22.393], [8.402, 4.195, 16.685], [6.248, 1.592, 18.801], [5.277, 3.287, 18.202], [9.429, 2.609, 17.61], [1.525, 1.764, 18.802], [2.905, 10.376, 20.382], [5.306, 8.624, 22.395], [0.755, 8.658, 18.79], [9.41, 3.375, 21.97], [5.501, 9.761, 16.023], [1.492, 5.129, 20.868], [3.901, 2.134, 14.278], [6.527, 6.673, 13.254], [7.98, -0.001, 17.234], [1.496, 1.627, 20.867], [0.374, 6.878, 20.577], [9.018, 7.957, 17.852], [6.746, 1.625, 20.875], [3.755, 4.505, 17.325], [5.141, 7.249, 17.278], [7.16, 9.799, 14.9], [9.525, 9.798, 18.506], [5.63, 3.376, 20.583], [4.013, 1.944, 17.149], [1.494, 8.628, 20.866], [0.379, 10.377, 20.576], [0.057, 5.126, 22.393], [5.304, 5.126, 22.396], [0.316, 7.588, 15.796], [3.379, 3.482, 15.615], [9.408, 6.876, 21.97], [8.156, 10.369, 20.39], [2.496, 10.083, 15.53], [4.617, 4.823, 14.554], [6.503, 3.381, 16.694], [9.41, 1.202, 15.868], [2.903, 3.378, 20.386], [9.413, 10.373, 21.969], [8.117, 5.128, 22.344], [8.119, 1.628, 22.345], [5.824, 10.37, 17.953], [2.863, 5.131, 22.339], [7.57, 5.721, 17.716], [1.588, 2.785, 16.385], [6.744, 8.626, 20.873], [2.899, 6.885, 20.384], [0.378, 3.378, 20.578], [2.867, 1.628, 22.338], [4.155, 6.877, 21.968], [5.307, 1.625, 22.396], [3.832, 6.145, 18.464], [0.53, 1.099, 14.469], [8.117, 8.625, 22.346], [0.701, 3.492, 18.038], [9.268, 3.056, 15.123], [3.794, 9.842, 17.867], [3.341, 5.769, 12.306], [7.822, 6.683, 14.416], [1.623, 5.288, 18.744], [7.228, 7.376, 17.554], [10.172, 5.118, 17.196], [7.978, 5.078, 14.889], [6.465, 3.137, 14.074], [0.516, 3.456, 13.669]]}, "run_times": ["melt and quench of 2 cells with the learned potential PET-MAD, 64 runs (154 atoms): 1,842 to 5,367 s each on 4 vCPUs (AMD EPYC, Intel Xeon).", "r²SCAN relaxation, 128 runs (154 atoms): 109 to 813 s each on 16 vCPUs (AMD EPYC, Intel Xeon).", "HSE06 single point, 4 runs (154 atoms): 447 to 645 s each on 16 vCPUs (AMD EPYC)."]}